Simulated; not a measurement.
{"formula": "Re3P4", "space_group": "C2/m", "property": "phonon spectrum", "method": {"name": "harmonic phonons by finite displacements in r²SCAN", "program": "The DFT code for the forces and phonopy 4.13 for the interpolation, with our own scripts for the force constants and sums", "known_error": "In our tests on crystals that r²SCAN makes metals without moments, the entropy at 298 K was typically 2% from the measured one and at worst 13% too low (13 crystals), the highest optical frequency at Γ, without any longitudinal shift, typically 4% and at worst 14% (14), and the zone's boundary wasn't tested."}, "notes": ["The force constants are from frozen waves at 12 distinct wavevectors, on a superlattice that is at least 12 Å across.", "The electrons are smeared by 0.15 eV, which weakens any anomaly that comes from the Fermi surface.", "The sums over the modes are given whether or not the crystal survives to each temperature, and leave out anharmonicity, thermal expansion and the electrons' part.", "The k-points can move a metal's low modes far: in our tests a denser mesh raised one by half in one metal, and made a large imaginary one real in another.", "An instability that the Fermi surface causes between the calculated wavevectors could be missed, as could a weak one to a uniform strain.", "The Debye temperature is that of a Debye spectrum with the same mean frequency, and can lie far from the usual one, which rests on the sound waves.", "The dispersion's lines are in the reciprocal axes of the conventional cell, and run from Γ up to the wave that doubles the primitive cell. A point with * is interpolated, which is least sure for the lowest branches, and can make a real mode imaginary.", "Wavevectors q are in the reciprocal axes of the conventional cell.", "The values leave out spin–orbit coupling."], "values": {"has_imaginary_modes": false, "highest_frequency_cm-1": 458, "optical_frequencies_at_gamma_cm-1": [137, 149, 163, 169, 182, 211, 252, 268, 278, 280, 282, 318, 321, 330, 388, 424, 429, 457], "frequencies_at_zone_boundary_cm-1": {"q = (1, 0, 1/2)": [68, 92, 128, 135, 136, 141, 143, 156, 182, 250, 273, 280, 288, 297, 298, 307, 318, 390, 404, 420, 445], "q = (1, 0, 0)": [94, 98, 110, 118, 133, 143, 153, 158, 204, 263, 275, 279, 287, 289, 300, 300, 355, 397, 404, 417, 451], "q = (0, 0, 1/2)": [100, 105, 106, 113, 134, 141, 149, 155, 166, 258, 264, 283, 284, 301, 311, 316, 339, 375, 420, 421, 453], "q = (1/2, 1/2, 1/2)": [124, 142, 142, 153, 159, 166, 182, 195, 200, 254, 266, 293, 306, 350, 365, 372, 382, 391, 409, 411, 447], "q = (1/2, 1/2, 0)": [124, 141, 149, 159, 160, 170, 173, 180, 181, 250, 255, 298, 317, 333, 366, 373, 388, 394, 412, 424, 432]}, "dispersion_cm-1": {"(ζ, 0, 0)": {"ζ = 0": [0, 0, 0, 137, 149, 163, 169, 182, 211, 252, 268, 278, 280, 282, 318, 321, 330, 388, 424, 429, 457], "ζ = 1/4*": [29, 30, 41, 135, 147, 162, 167, 180, 210, 253, 271, 277, 278, 286, 315, 316, 334, 389, 422, 430, 455], "ζ = 1/2*": [58, 58, 79, 129, 140, 160, 160, 172, 208, 256, 274, 276, 282, 291, 308, 309, 342, 390, 417, 427, 451], "ζ = 3/4*": [81, 83, 111, 119, 129, 152, 159, 161, 205, 261, 273, 278, 286, 293, 301, 303, 351, 394, 409, 421, 451], "ζ = 1": [94, 98, 110, 118, 133, 143, 153, 158, 204, 263, 275, 279, 287, 289, 300, 300, 355, 397, 404, 417, 451]}, "(0, ζ, 0)": {"ζ = 0": [0, 0, 0, 137, 149, 163, 169, 182, 211, 252, 268, 278, 280, 282, 318, 321, 330, 388, 424, 429, 457], "ζ = 1/4*": [93, 101, 117, 146, 155, 171, 172, 185, 197, 257, 267, 294, 310, 327, 331, 338, 343, 394, 414, 415, 439], "ζ = 1/2*": [132, 135, 147, 161, 161, 166, 171, 178, 182, 241, 281, 281, 319, 334, 368, 371, 385, 395, 417, 420, 433], "ζ = 3/4*": [103, 111, 129, 129, 154, 159, 169, 170, 191, 240, 275, 291, 304, 330, 332, 344, 358, 393, 411, 425, 452], "ζ = 1": [94, 98, 110, 118, 133, 143, 153, 158, 204, 263, 275, 279, 287, 289, 300, 300, 355, 397, 404, 417, 451]}, "(0, 0, ζ)": {"ζ = 0": [0, 0, 0, 137, 149, 163, 169, 182, 211, 252, 268, 278, 280, 282, 318, 321, 330, 388, 424, 429, 457], "ζ = 1/8*": [26, 27, 45, 134, 148, 161, 165, 180, 206, 254, 266, 277, 283, 287, 317, 320, 331, 390, 412, 435, 458], "ζ = 1/4*": [53, 55, 86, 128, 142, 155, 156, 172, 194, 258, 262, 275, 290, 292, 314, 319, 333, 390, 400, 437, 456], "ζ = 3/8*": [79, 84, 119, 119, 130, 146, 150, 159, 179, 259, 262, 278, 289, 299, 312, 317, 337, 379, 408, 432, 454], "ζ = 1/2": [100, 105, 106, 113, 134, 141, 149, 155, 166, 258, 264, 283, 284, 301, 311, 316, 339, 375, 420, 421, 453]}}, "density_of_states": {"bin_width_cm-1": 25, "percent_of_modes": [0, 0, 1, 3, 5, 12, 13, 8, 0, 1, 6, 10, 7, 7, 5, 6, 7, 6, 1]}, "mean_frequency_cm-1": 260, "mean_frequency_by_element_cm-1": {"Re": 162, "P": 333}, "debye_temperature_of_the_mean_frequency_K": 498, "widest_gap_cm-1": 24, "branch_groups": [{"branches": 9, "range_cm-1": [0, 211], "kinetic_energy_percent": {"Re": 92}}, {"branches": 12, "range_cm-1": [235, 458], "kinetic_energy_percent": {"P": 94}}], "zero_point_energy_meV_per_atom": 48.3, "vibrational_free_energy_meV_per_atom": {"50 K": 48, "100 K": 46, "200 K": 35, "298 K": 15, "600 K": -87, "1000 K": -280}, "vibrational_entropy_J_per_K_mol_atoms": {"50 K": 1.2, "100 K": 5.6, "200 K": 15.7, "298 K": 23.7, "600 K": 39.9, "1000 K": 52.3}, "isochoric_heat_capacity_J_per_K_mol_atoms": {"50 K": 3.3, "100 K": 10.2, "200 K": 18.5, "298 K": 21.6, "600 K": 24.0, "1000 K": 24.6}, "isochoric_specific_heat_at_298_K_J_per_g_K": 0.221, "mean_on_site_force_constant_N_per_m": {"Re": 325, "P": 214}, "rms_displacement_along_one_axis_at_298_K_Å": {"Re": 0.047, "P": 0.059}, "rms_displacement_along_one_axis_at_0_K_Å": {"Re": 0.025, "P": 0.042}, "rms_displacement_by_axis_at_298_K_Å": {"Re": {"a": 0.046, "b": 0.05, "c": 0.046}, "P": {"a": 0.061, "b": 0.06, "c": 0.058}}}, "structure": {"cell": {"a": 12.188, "b": 3.031, "c": 6.039, "beta": 113.85}, "sites": [["Re", "2a", 0, 0, 0], ["Re", "4i", 0.2637, 0, 0.3189], ["P", "4i", 0.086, 0, 0.4363], ["P", "4i", 0.3512, 0, 0.0235]], "relaxed_in": "r²SCAN", "starting_structure": "a calculated one from the Materials Project"}, "ground_state": {"method": "r²SCAN", "program": "dft", "energy_above_hull_meV_per_atom": 0, "magnetic_order": "none"}, "notes_on_the_results": {"notes": ["The zone's boundary is listed only where a wave doubles the cell. The softest mode there has 83% of its kinetic energy on Re and 17% on P. P moves furthest."]}, "run_times": {"this_property": ["r²SCAN single point (7 atoms, 864 k-points): 34 s on 4 vCPUs (Intel Xeon).", "r²SCAN single point, 116 runs: from 8 s (7 atoms, 864 k-points) to 4.4 min (42 atoms, 144 k-points) on 16 vCPUs, summing to 2.5 h.", "phonopy, phonon spectrum and thermal properties from given force constants (7 atoms): 1 s on 4 vCPUs (AMD EPYC).", "phonopy, phonon density of states from given force constants (7 atoms): 1 s on 4 vCPUs (AMD EPYC).", "phonopy, phonon dispersion from given force constants (7 atoms): 1 s on 4 vCPUs (AMD EPYC).", "Together these used 39 vCPU-hours."]}}